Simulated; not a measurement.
{"formula": "Rb3Cu2F6", "space_group": "I4/mmm", "property": "optical response and colour of a metal", "method": {"name": "r²SCAN+U (U = 3 eV on Cu)", "program": "dft", "known_error": "In our tests on 21 metals, its reflectance near 633 nm missed the measured one by 4 percentage points in the median, but by 19 to 28 in copper, TiN and AuAl₂, and in an earlier test by 38 in VN."}, "notes": ["The spectrum is that of independent particles, without local fields or spin–orbit coupling. The free electrons' damping isn't calculated, but taken as 0.1 eV. The transitions between bands are smeared by 0.1 eV, and their lifetimes, which would smooth peaks and dips, are left out.", "A reflectance is a flat surface's at normal incidence, and the colour is that of its mirror reflection in daylight. They and ε are means over polarisations. The film is free-standing and has that mean ε, and the sunlight is AM1.5G. The sphere is far smaller than the wavelength, and a value for a range is a mean over photon energy.", "These are the figures of the magnetic order that is given, and can change much with that order. The plasma energy and colour can be far off if the moments are false.", "The lowest plasmon is taken as the first energy at which ε₁ rises through zero with an ε₂ under 2, or under 5 if that zero is sharp. The strongest peak of energy loss can lie far higher.", "The remaining notes are on the crystal's structure and ground state.", "r²SCAN+U can choose the wrong magnetic order, or give one to a crystal that really has none."], "caution": "The crystal's structure or ground state is in some doubt; see the notes after the results.", "values": {"unscreened_plasma_energy_of_free_electrons_eV": 1.37, "least_unscreened_plasma_energy_over_polarisations_eV": 0.0, "polarisation_of_plasmon_and_onset": "across c", "lowest_plasmon_eV": 1.05, "interband_onset_eV": 9.65, "width_of_clear_window_above_plasmon_eV": 8.6, "reflectance_percent": {"450 nm": 4, "550 nm": 4, "633 nm": 3, "650 nm": 3}, "permittivity_at_633_nm": {"ε1": 1.9, "ε2": 0.12}, "interband_ε2": {"0.5 eV": 0.0, "0.75 eV": 0.0, "1 eV": 0.0, "1.25 eV": 0.0, "1.5 eV": 0.02, "2 eV": 0.08, "3 eV": 0.25, "5 eV": 0.23}, "colour_CIELAB": {"L*": 22, "a*": -3, "b*": -4, "C*": 5}, "sunlight_absorbed_by_an_opaque_piece_percent": 89, "daylight_through_a_10_nm_film_percent": 99, "width_of_hyperbolic_range_eV": 0.69, "absorption_of_a_small_sphere_in_water_um2_per_um3": {"400 to 700 nm": 1.4, "700 to 1350 nm": 1.1}, "mean_interband_ε2_from_800_to_2500_nm": 0.0}, "structure": {"cell": {"a": 4.037, "c": 22.687}, "sites": [["Rb", "2a", 0, 0, 0], ["Rb", "4e", 0, 0, 0.1845], ["Cu", "4e", 0, 0, 0.4007], ["F", "4e", 0, 0, 0.3082], ["F", "8g", 0, 0.5, 0.0867]], "relaxed_in": "r²SCAN+U (U = 3 eV on Cu)", "starting_structure": "a calculated one from the Alexandria database"}, "ground_state": {"method": "r²SCAN+U", "program": "dft", "energy_above_hull_meV_per_atom": 94, "magnetic_order": "ferromagnetic", "kind_of_order_is_decided_in_this_method": false}, "notes_on_the_results": {"notes": ["The free electrons' plasma energy is 1.37 eV (1.7 across c and 0.0 along c). The plasmon is given for light polarised across c, where the crystal conducts best. With the transitions between bands, the lowest plasmon lies at 1.05 eV, where that polarisation's ε₁ rises through zero and ε₂, with the free electrons' part, is 0.24. By axis, the lowest plasmons are: 1.05 eV across c and none under 8 eV along c.", "Up to 8 eV, the mean ε₂ of the transitions between bands has local peaks of 0.19 at 1.8 eV, 0.25 at 3.0 eV and 0.81 at 5.8 eV. For light polarised across c, the ε₂ of the transitions between bands first reaches 1 at 9.65 eV. It stays under 1 from the plasmon up to 9.65 eV, which is a clear window of 8.60 eV.", "At 633 nm, depending on the polarisation, it reflects 2% across c and 5% along c, a contrast of 3 points.", "Between 0.5 and 5 eV, a small sphere of it in water absorbs with its most prominent peak at 0.68 eV, where its cross-section for each volume is 55 μm² per μm³ and ε is −3.5 + 0.87i for the polarisation that absorbs most. The sphere's plasmon needs ε₁ near −3.5 and a small ε₂.", "From 0.3 eV, the lowest energy that is looked at, to 0.99 eV the crystal is hyperbolic: ε₁ is negative for one polarisation and positive for another, and in both larger in size than ε₂. The loss matters least at 0.61 eV, where ε is −4.9 + 1.2i across c and 2.4 + 0.00i along c. Its upper end is set by the negative ε₁, and just beyond it ε is −0.28 + 0.28i across c.", "The remaining notes are on the crystal's structure and ground state.", "The lowest calculated mixture of competing phases rests on the fitted energy of Cu, with which that metal's compounds are usually off by 0.1 eV for each of its atoms, and seldom by over 0.3. Alloys and other metal-rich compounds of Cu are left out in r²SCAN+U, and one of them might lower the mixture.", "The magnetic order is undecided, since the lowest states are too close to rank with confidence.", "The Cu ions lie on a symmetry axis and, by a rough count from the net moment, may have their d level partly filled, and no run started from a Jahn–Teller distortion that alternates from ion to ion. So r²SCAN+U could have missed a gap that needs such a distortion, or an order of the orbitals or charges.", "The crystal comes out as a metal with its U, which suits insulators: a U favours moments, and an order of charges or orbitals that would open a gap can be missed."]}, "run_times": {"this_property": ["r²SCAN+U single point with independent-particle optics (11 atoms, 576 k-points, 110 bands, k·p interpolation between the k-points, spin-polarised): 65 s on 16 vCPUs (Intel Xeon)."]}}